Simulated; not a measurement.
{"material": "amorphous Al₄₂Si₃₆Hf₂₂ oxynitride with 21% N", "family": "amorphous high-κ oxides", "design": {"base": "Al", "second": "Si", "second_percent": 36, "third": "Hf", "third_percent": 22, "fourth": null, "fourth_percent": 0, "nitrogen": 21}, "nominal_atomic_percent": {"Al": 16.03, "Hf": 8.4, "N": 12.98, "O": 48.85, "Si": 13.74}, "method": "The learned potential PET-MAD-S 1.6 cooled 6 melts of about 100 atoms (starting temperature 3800 to 4500 K) at 83 to 98 K/ps, with its pressure corrected to DFT's, to 45% of their starting temperature, and then to 300 K in a few ps. r²SCAN+rVV10 then relaxed each glass's atoms and volume at 0 K. Springs kept the hot anions from pairing. So fast a quench leaves more disorder than a real glass has, and the composition may really crystallise or unmix. VASP then calculated the cells in r²SCAN+rVV10 at one k-point, without spin. A cell counts as relaxed if no force is over 0.15 eV/Å. A learned potential proposes how the ions follow a strain or a field, and directions in which it slides are pinned. That can leave one cell's modulus a fifth too high. The moduli are Voigt's averages, an upper bound. Neighbours are counted within 1.32 times the cation's usual distance to its three nearest anions, and their means are over the cations. The mean bond length averages each kind of bond's median. The formation energy is from the elements' crystals and molecules, whose runs had their own cutoff and k-meshes, with no correction. The electrons' responses are plain r²SCAN's. The spectrum is of independent electrons on a finer mesh, with the empty bands raised by HSE06's shift. Tauc's line is fitted where α is 30,000 to 200,000 per cm, and no gap is given where it ends well below the cells' lowest transitions. The index is at 633 nm, from ε∞ in a finite field, with that spectrum's dispersion.", "check_against_measurements": {"summary": "Against measurements on dense films and bulk glasses of oxides and oxynitrides, this method's mean error, and its root-mean-square error in a change, were: density 1% low and 5% (45 cases); Young's modulus 18% low and 21% (29 cases); index 1% high and 3% (34 cases); dielectric constant κ 3% low and 37% (76 cases); Tauc gap 13% low and 23% (31 cases, and 1 with no value). Over amorphous materials of all sorts, they were 1% high and 2% for 50 bond lengths, and 1% high and 13% for 53 coordination numbers. No formation energy or thermal conductivity was compared.", "properties": {"density": {"bar": "met", "least_change_taken_as_resolved": "12%"}, "Young's modulus": {"bar": "missed, with an error in a change of 21% (23% among films), against a bar of 11% and 64% for predicting no change", "least_change_taken_as_resolved": "26%"}, "refractive index": {"bar": "missed, with an error in a change of 4.1% among films, against a bar of 3.5% and 19% for predicting no change", "least_change_taken_as_resolved": "7%"}, "dielectric constant κ": {"bar": "missed, with an error in a change of 37% (45% among films), against a bar of 15% and 90% for predicting no change", "least_change_taken_as_resolved": "57%"}, "Tauc gap": {"bar": "missed, with an error in a change of 23%, against a bar of 9% and 39% for predicting no change", "least_change_taken_as_resolved": "26%"}, "mean bond length": {"bar": "missed, with an error in a change of 2.7% among films, against a bar of 2% and 22% for predicting no change", "least_change_taken_as_resolved": "4%"}, "mean coordination number": {"bar": "missed, with an error in a change of 13% (15% among films), against a bar of 10% and 69% for predicting no change", "least_change_taken_as_resolved": "17%"}}}, "density_g_per_cm3": {"mean": 4.571, "standard_error": 0.071, "cells": 6}, "youngs_modulus_gpa": {"mean": 137.912, "standard_error": 4.504, "cells": 6}, "refractive_index": {"mean": 1.826, "standard_error": 0.012, "cells": 4}, "static_dielectric_constant": {"mean": 9.842, "standard_error": 0.468, "cells": 4}, "tauc_gap_ev": {"mean": 4.746, "standard_error": 0.092, "cells": 4}, "mean_coordination": {"mean": 4.607, "standard_error": 0.017, "cells": 6}, "mean_bond_length_angstrom": {"mean": 1.857, "standard_error": 0.004, "cells": 6}, "formation_energy_ev_per_atom": {"mean": -2.772, "standard_error": 0.008, "cells": 6}, "reuss_lower_bound_on_youngs_modulus_gpa": 123.343, "neighbours": {"Al": {"N": {"number": 0.927, "median_distance_angstrom": 1.857}, "O": {"number": 3.479, "median_distance_angstrom": 1.811}}, "Hf": {"N": {"number": 1.46, "median_distance_angstrom": 2.137}, "O": {"number": 4.52, "median_distance_angstrom": 2.122}}, "N": {"Al": {"number": 1.141, "median_distance_angstrom": 1.857}, "Hf": {"number": 0.936, "median_distance_angstrom": 2.137}, "Si": {"number": 1.282, "median_distance_angstrom": 1.708}}, "O": {"Al": {"number": 1.14, "median_distance_angstrom": 1.811}, "Hf": {"number": 0.771, "median_distance_angstrom": 2.122}, "Si": {"number": 0.795, "median_distance_angstrom": 1.642}}, "Si": {"N": {"number": 1.205, "median_distance_angstrom": 1.708}, "O": {"number": 2.807, "median_distance_angstrom": 1.642}}}, "spectrum": {"note": "Near and below the gap it includes the defect states that so fast a quench leaves.", "photon_energy_ev": [3.7, 4.2, 4.7, 5.2, 5.7, 6.2, 6.7, 7.2, 7.7], "epsilon_2": [0.0, 0.0, 0.019, 0.142, 0.45, 0.922, 1.292, 1.611, 2.123]}, "notes_on_the_results": {"remarks": ["HSE06's highest filled and lowest empty levels at Γ, which may be a defect's, lie 4.76, 4.57, 4.59, 4.57 eV apart in the cells. It puts the six levels on each side of the gap 1.01 eV further apart, on average, than r²SCAN does.", "Tauc's line is fitted to the cells' mean r²SCAN spectrum of independent electrons, raised by that much, where α is 30,000 to 200,000 cm⁻¹. α first reaches 10,000 cm⁻¹ at 5.00 eV and 100,000 cm⁻¹ at 6.05 eV.", "The cells' own indices are 1.810, 1.855, 1.803, 1.835, and those cells' mean density is 4.538 g/cm³."]}, "run_times": ["melt and quench on the learned potential PET-MAD-S 1.6 (with VASP's single points, to correct its pressure), 6 runs (97 to 102 atoms): 4,806 to 5,328 s each on 4 vCPUs (AMD EPYC).", "r²SCAN+rVV10 relaxation in VASP, 6 runs (97 to 102 atoms): 214 to 537 s each on 16 vCPUs (AMD EPYC, Intel Xeon).", "r²SCAN response to a field in VASP, 4 runs (100 to 102 atoms): 804 to 1,697 s each on 16 vCPUs (AMD EPYC, Intel Xeon).", "r²SCAN+rVV10 force constants in VASP, 4 runs (100 to 102 atoms): 404 to 548 s each on 16 vCPUs (AMD EPYC, Intel Xeon).", "r²SCAN+rVV10 elastic constants in VASP, 6 runs (97 to 102 atoms): 820 to 1,066 s each on 16 vCPUs (AMD EPYC, Intel Xeon).", "HSE06 levels in VASP, 4 runs (100 to 102 atoms): 183 to 215 s each on 16 vCPUs (AMD EPYC).", "r²SCAN optical spectrum in VASP, 4 runs (100 to 102 atoms): 332 to 666 s each on 16 vCPUs (AMD EPYC, Intel Xeon)."]}